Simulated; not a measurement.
{"formula": "NiTi3S6", "space_group": "R-3", "property": "surface energy and work function", "of": {"face": "(0 0 0 1)", "termination": "half a plane of Ni, with 3 S at 1.41 Å beneath it as cut"}, "method": {"name": "r²SCAN on a slab", "program": "dft", "known_error": "In our r²SCAN tests on four faces of Fe and Ni, work functions were 0.25 to 1.0 eV too low, and Fe's mean surface energy matched measurement; other magnets' are untested."}, "notes": ["The slab was started in the crystal's magnetic order, and no other was tried at the face.", "The surface stress is rough: in our test on one face of a metal, it went from 0.8 to 1.9 N/m with the mesh and the thickness.", "The moments are sizes, for each element's outermost atoms, however deep those lie. Each is within a sphere whose radius is about 0.4 of its atom's shortest bond, so a change in that bond at the face changes the value by that alone.", "The cut leaves half of one plane on each side, and a face that ends in a whole plane can have very different values.", "The cut breaks 9.9 Ni–S (2.40 Å) and 3.3 Ni–Ti (2.93 Å) bonds per nm², for the two new faces together.", "The slab is bare and stoichiometric. A learned potential (PET-OMat) chose its cut and starting positions, from which r²SCAN relaxed it. A reconstruction may have been missed, and no other thickness was tried.", "The remaining notes are on the crystal's structure and ground state.", "Without a U, r²SCAN can turn an insulating sulfide or selenide with moments into a metal, as r²SCAN did GaV₄S₈ in our tests, though most such metals had no gap in HSE06 either.", "r²SCAN can give a metal moments that are too large, or that the real one lacks, and can choose the wrong order."], "caution": "Some of these results are doubtful; see the notes after them.", "values": {"surface_energy_J_per_m2": 0.39, "work_function_eV": 5.0, "tensile_surface_stress_averaged_over_directions_N_per_m": -0.8, "outer_atoms_move_out_from_slab_middle_A": {"Ni": -0.67}, "moment_within_spheres_of_topmost_atoms_μB": {"Ni": 0.14, "Ti": 0.1}, "their_moment_within_spheres_in_the_crystal_μB": {"Ni": 0.94, "Ti": 0.2}}, "structure": {"cell": {"a": 5.902, "c": 17.081}, "sites": [["Ni", "3a", 0, 0, 0], ["Ti", "3b", 0, 0, 0.5], ["Ti", "6c", 0, 0, 0.1715], ["S", "18f", 0.003, 0.3295, 0.0826]], "relaxed_in": "r²SCAN", "starting_structure": "a measured one from the Crystallography Open Database", "slab": {"atoms": 40, "thickness_A": 11.4, "surface_cell": {"a": 5.9, "b": 10.22, "gamma": 90.0}}}, "ground_state": {"method": "r²SCAN", "program": "dft", "energy_above_hull_meV_per_atom": 0, "magnetic_order": "ferrimagnetic"}, "notes_on_the_results": {"notes": ["The atoms of so soft a crystal can stay where the learned potential left them, with forces under the limit, so the outer atoms' moves are unsure.", "Another cut of this face gives 0.41 J/m², as the mean of its two sides."]}, "run_times": {"this_property": ["The learned potential PET-OMat, first guess at the structure, which DFT may not use (10 atoms): 10 s on 4 vCPUs (AMD EPYC).", "The learned potential PET-OMat, screening and relaxations of candidate slabs, 3 runs (at most 96 atoms): from 46 s (1 face) to 3.5 min (13 faces) on 16 vCPUs (AMD EPYC), summing to 5.5 min.", "r²SCAN relaxation in a fixed cell, 4 runs (spin-polarised, cell with vacuum, 5 steps): from 31 s (20 atoms, 49 k-points) to 3.9 min (70 atoms, 21 k-points) on 16 vCPUs (AMD EPYC), summing to 8.6 min.", "r²SCAN single point, 8 runs (spin-polarised): from 56 s (20 atoms, 100 k-points, cell with vacuum) to 5.1 min (70 atoms, 40 k-points, cell with vacuum) on 16 vCPUs (AMD EPYC), summing to 19 min.", "Together these used 8.7 vCPU-hours.", "These runs were for 4 cuts of its faces together."]}}